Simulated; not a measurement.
{"formula": "LaPd2Ga4", "space_group": "Pnma", "property": "electric field gradients and quadrupole couplings", "method": {"name": "r²SCAN", "program": "our DFT code", "known_error": "In our tests on 74 crystals, 83 quadrupole couplings of various elements lay typically 10% from the measured ones, and within 25% four times in five, though small ones can be far off."}, "notes": ["The gradients are for atoms at rest. Vzz is the tensor's principal value of largest size. A coupling is the size of eQVzz/h, for the isotope's tabulated quadrupole moment Q (Stone, IAEA, INDC(NDS)-0833, 2021). A site's number counts its element's sites in the structure's order."], "caution": "Some of these results are doubtful; see the notes after them.", "values": {"sites": {"La": {"Vzz_1e21_V_per_m2": 4.6, "asymmetry": 0.87, "isotope": "139La", "quadrupole_coupling_size_MHz": 22.9, "highest_NQR_line_MHz": 4.52}, "Pd1": {"Vzz_1e21_V_per_m2": 1.65, "asymmetry": 0.4, "isotope": "105Pd", "quadrupole_coupling_size_MHz": 26.4, "highest_NQR_line_MHz": 7.68}, "Pd2": {"Vzz_1e21_V_per_m2": -4.14, "asymmetry": 0.7, "isotope": "105Pd", "quadrupole_coupling_size_MHz": 66.0, "highest_NQR_line_MHz": 18.3}, "Ga1": {"Vzz_1e21_V_per_m2": -4.96, "asymmetry": 0.04, "Vzz_axis": "at 13° to its shortest bond (to Pd)", "isotope": "69Ga", "quadrupole_coupling_size_MHz": 20.5, "highest_NQR_line_MHz": 10.3}, "Ga2": {"Vzz_1e21_V_per_m2": -5.01, "asymmetry": 0.97, "Vzz_axis": "at 42° to its shortest bond (to Pd)", "isotope": "69Ga", "quadrupole_coupling_size_MHz": 20.7, "highest_NQR_line_MHz": 11.9}, "Ga3": {"Vzz_1e21_V_per_m2": 2.99, "asymmetry": 0.93, "Vzz_axis": "along b", "isotope": "69Ga", "quadrupole_coupling_size_MHz": 12.4, "highest_NQR_line_MHz": 7.02}, "Ga4": {"Vzz_1e21_V_per_m2": 7.2, "asymmetry": 0.36, "Vzz_axis": "at 89° to its shortest bond (to Pd)", "isotope": "69Ga", "quadrupole_coupling_size_MHz": 29.8, "highest_NQR_line_MHz": 15.2}}}, "structure": {"cell": {"a": 17.468, "b": 4.276, "c": 6.972}, "sites": [["La", "4c", 0.1215, 0.25, 0.0152], ["Pd", "4c", 0.232, 0.25, 0.5477], ["Pd", "4c", 0.4638, 0.25, 0.8286], ["Ga", "4c", 0.0918, 0.25, 0.5], ["Ga", "4c", 0.3024, 0.25, 0.2324], ["Ga", "4c", 0.3144, 0.25, 0.8464], ["Ga", "4c", 0.4596, 0.25, 0.2419]], "relaxed_in": "r²SCAN", "starting_structure": "a calculated one from the Alexandria database"}, "ground_state": {"method": "r²SCAN", "program": "our DFT code", "energy_above_hull_meV_per_atom": 38, "magnetic_order": "none"}, "notes_on_the_results": {"notes": ["By Löwdin's projections, Ga1's p orbital along the axis of Vzz holds 0.75 electrons, and the two across it 0.69 each on average; Ga2's p orbital along the axis of Vzz holds 0.78 electrons, and the two across it 0.68 each on average; Ga4's p orbital along the axis of Vzz holds 0.65 electrons, and the two across it 0.74 each on average. These counts move charge from anions to cations, so they compare only between sites with like neighbours, and to about 0.03 electron. In our tests an imbalance of under 0.2 electron followed the gradient poorly.", "The gradient at Pd1 and Pd2 is what is left of large parts that cancel. In our repeats of gradients over 0.3 × 10²¹ V/m² that passed our other checks, our DFT code's and VASP's sizes differed by over a quarter at 3 of 36 sites of Pd and 12 of 55 of Pt.", "At La, Pd1 and Pd2, a coarser mesh of k-points may change the gradient by up to a quarter, or by 0.04 × 10²¹ V/m² where it is small.", "Where the asymmetry is near 1, Vzz's sign and axis say little.", "The remaining notes are on the crystal's structure and ground state.", "The crystal's relaxation moved far from the starting structure."]}, "run_times": {"this_property": ["Our DFT code, r²SCAN single point with electric field gradients, 2 runs (28 atoms): 33 s (100 k-points) and 52 s (192 k-points) on 16 vCPUs (Intel Xeon).", "Our DFT code, r²SCAN single point (28 atoms, 160 k-points): 87 s on 16 vCPUs (Intel Xeon).", "Together these used 46 vCPU-minutes."]}}